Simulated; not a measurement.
{"formula": "MgMo2Si2", "space_group": "P4/mbm", "property": "surface energy and work function", "of": {"face": "(0 0 1)", "termination": "half a plane of MgSi2, with 2 Mo at 1.66 Å beneath it as cut"}, "method": {"name": "r²SCAN on a slab", "program": "dft", "known_error": "In our r²SCAN tests, work functions were 0.2 eV too low on average and up to 0.7 (37 faces of 16 crystals), and five elements' mean surface energies within 21% of measurement; compounds' are untested."}, "notes": ["The surface stress is rough: in our test on one face of a metal, it went from 0.8 to 1.9 N/m with the mesh and the thickness.", "The cut leaves half of one plane on each side, and a face that ends in a whole plane can have very different values.", "The slab is bare and stoichiometric. A learned potential (PET-OMat) chose its cut and starting positions, from which r²SCAN relaxed it. A reconstruction may have been missed, and no other thickness was tried."], "caution": "The crystal's structure or ground state is in some doubt; see the notes after the results.", "structure": {"cell": {"a": 6.605, "c": 3.324}, "sites": [["Mg", "2a", 0, 0, 0], ["Mo", "4h", 0.1668, 0.6668, 0.5], ["Si", "4g", 0.3716, 0.8716, 0]], "relaxed_in": "r²SCAN", "starting_structure": "a calculated one from the Alexandria database", "slab": {"atoms": 40, "thickness_A": 13.3, "surface_cell": {"a": 6.61, "b": 6.61, "gamma": 90.0}}}, "values": {"surface_energy_J_per_m2": 2.67, "work_function_eV": 4.33, "tensile_surface_stress_averaged_over_directions_N_per_m": 1.9, "outer_atoms_move_out_from_slab_middle_A": {"Mg": -0.19, "Si": -0.15}}, "ground_state": {"method": "r²SCAN", "program": "dft", "energy_above_hull_meV_per_atom": 3, "magnetic_order": "none"}, "notes_on_the_results": {"notes": ["The cut breaks 27.5 Mo–Si (2.53 to 2.57 Å), 18.3 Mg–Mo (2.97 Å), 9.2 Mg–Si (2.60 Å), 4.6 Mg–Mg (3.32 Å) and 4.6 Mo–Mo (3.32 Å) bonds per nm², for the two new faces together.", "Another cut of this face gives 3.05 J/m², as the mean of its two sides.", "The remaining notes are on the crystal's structure and ground state.", "The ground state's bands, in r²SCAN, touch or overlap only slightly, and that functional can close a real gap."]}, "run_times": {"this_property": ["The learned potential PET-OMat, first guess at the structure, which DFT may not use (10 atoms): 12 s on 4 vCPUs (AMD EPYC).", "The learned potential PET-OMat, screening and relaxations of candidate slabs, 4 runs (at most 112 atoms): from 29 s (1 face) to 3.1 min (11 faces) on 16 vCPUs, summing to 5.1 min.", "r²SCAN relaxation in a fixed cell, 7 runs (cell with vacuum): from 24 s (40 atoms, 33 k-points, 6 steps) to 2.4 min (60 atoms, 22 k-points, 6 steps) on 16 vCPUs, summing to 6.4 min.", "r²SCAN single point, 12 runs: from 8 s (10 atoms, 1,530 k-points) to 96 s (40 atoms, 81 k-points, cell with vacuum) on 16 vCPUs, summing to 7.7 min.", "Together these used 5.1 vCPU-hours.", "These runs were for 7 cuts of its faces together."]}}